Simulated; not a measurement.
{"series": "abstraction by a radical, as the face changes (reaction: H(g) + H* → H₂(g); crystal: Si; cover of the other sites: H)", "what_changes": "the face", "about": "These values are gathered from the members' own records, and the series may have further members that aren't given here. A pair of members is compared in the methods that have both. The methods disagree on it if two put it in opposite orders, each by more than any stated margin, and it's otherwise too close to tell if one is within that margin. Signs are counted likewise. A percentage is null where the mean size is within the margin. Agreement between methods doesn't show that they're right.", "quantities": [{"quantity": "the largest rise on the whole way from the reactants to the products, any desorption included, in eV", "methods_and_checks": [{"for": ["(001)-2×1 with rebonded SB steps, at a surface Si atom that is rebonded to a step", "(001)-2×1, at a surface Si atom", "(110), at a surface Si atom", "(111), at a surface Si atom"], "about": "Plane-wave PAW DFT on slabs in the DFT code, with no zero-point terms. A learned potential proposed the structures, r²SCAN+rVV10 converged them, and any other method is a single point on those. This sort of step missed our check against measurements. Against 3 measured activation energies for an H atom to take hydrogen from silicon or diamond, with zero-point terms added and the lowest of our mechanisms for each, r²SCAN+rVV10 was off by 0.15 eV on average (131% of their mean size), and too low in each. Most of that error is diamond's, as silicon has almost no barrier. RPBE has no dispersion term, so can put a state that dispersion binds, as it does a large adsorbed molecule, far too high. The methods' agreement is therefore also counted without it. A value “on a cluster” is a hybrid's on the slab, corrected to the named method on a cluster that is cut from it, and so isn't independent of that hybrid's."}, {"for": ["(001)-2×1 with unrebonded SB steps, at a surface Si atom at a step's edge"], "about": "Plane-wave PAW DFT on slabs in the DFT code, with no zero-point terms. A learned potential proposed the structures, r²SCAN+rVV10 converged them, and any other method is a single point on those. This sort of step missed our check against measurements. Against 3 measured activation energies for an H atom to take hydrogen from silicon or diamond, with zero-point terms added and the lowest of our mechanisms for each, r²SCAN+rVV10 was off by 0.15 eV on average (131% of their mean size), and too low in each. Most of that error is diamond's, as silicon has almost no barrier. RPBE has no dispersion term, so can put a state that dispersion binds, as it does a large adsorbed molecule, far too high. The methods' agreement is therefore also counted without it."}], "members": [{"member": "(001)-2×1 with rebonded SB steps, at a surface Si atom that is rebonded to a step", "note": "No saddle was found.", "r²SCAN+rVV10": 0.0}, {"member": "(001)-2×1 with unrebonded SB steps, at a surface Si atom at a step's edge", "note": "No path was found."}, {"member": "(001)-2×1, at a surface Si atom", "note": "No saddle was found.", "r²SCAN+rVV10": 0.0}, {"member": "(110), at a surface Si atom", "note": "No saddle was found.", "r²SCAN+rVV10": 0.0}, {"member": "(111), at a surface Si atom", "note": "No saddle was found.", "r²SCAN+rVV10": 0.0}]}, {"quantity": "the reaction energy, in eV", "methods_and_checks": [{"for": ["(001)-2×1 with rebonded SB steps, at a surface Si atom that is rebonded to a step", "(001)-2×1, at a surface Si atom", "(110), at a surface Si atom", "(111), at a surface Si atom"], "about": "Plane-wave PAW DFT on slabs in the DFT code, with no zero-point terms. A learned potential proposed the structures, r²SCAN+rVV10 converged them, and any other method is a single point on those. This sort of step missed our check against measurements. Against 3 measured activation energies for an H atom to take hydrogen from silicon or diamond, with zero-point terms added and the lowest of our mechanisms for each, r²SCAN+rVV10 was off by 0.15 eV on average (131% of their mean size), and too low in each. Most of that error is diamond's, as silicon has almost no barrier. RPBE has no dispersion term, so can put a state that dispersion binds, as it does a large adsorbed molecule, far too high. The methods' agreement is therefore also counted without it. A value “on a cluster” is a hybrid's on the slab, corrected to the named method on a cluster that is cut from it, and so isn't independent of that hybrid's."}, {"for": ["(001)-2×1 with unrebonded SB steps, at a surface Si atom at a step's edge"], "about": "Plane-wave PAW DFT on slabs in the DFT code, with no zero-point terms. A learned potential proposed the structures, r²SCAN+rVV10 converged them, and any other method is a single point on those. This sort of step missed our check against measurements. Against 3 measured activation energies for an H atom to take hydrogen from silicon or diamond, with zero-point terms added and the lowest of our mechanisms for each, r²SCAN+rVV10 was off by 0.15 eV on average (131% of their mean size), and too low in each. Most of that error is diamond's, as silicon has almost no barrier. RPBE has no dispersion term, so can put a state that dispersion binds, as it does a large adsorbed molecule, far too high. The methods' agreement is therefore also counted without it."}], "members": [{"member": "(001)-2×1 with rebonded SB steps, at a surface Si atom that is rebonded to a step", "r²SCAN+rVV10": -1.16, "CCSD(T) on a cluster": -1.1, "HSE06-D3(BJ)": -1.08, "rev-vdW-DF2": -1.28, "RPBE": -1.22, "ωB97M-V on a cluster": -1.05}, {"member": "(001)-2×1 with unrebonded SB steps, at a surface Si atom at a step's edge", "r²SCAN+rVV10": -1.19, "HSE06-D3(BJ)": -1.11, "rev-vdW-DF2": -1.3, "RPBE": -1.26}, {"member": "(001)-2×1, at a surface Si atom", "r²SCAN+rVV10": -1.16, "CCSD(T) on a cluster": -1.04, "HSE06-D3(BJ)": -1.08, "rev-vdW-DF2": -1.28, "RPBE": -1.22, "ωB97M-V": -0.99}, {"member": "(110), at a surface Si atom", "r²SCAN+rVV10": -1.18, "CCSD(T) on a cluster": -1.05, "HSE06-D3(BJ)": -1.09, "rev-vdW-DF2": -1.29, "RPBE": -1.25, "ωB97M-V": -0.99}, {"member": "(111), at a surface Si atom", "r²SCAN+rVV10": -1.18, "CCSD(T) on a cluster": -1.13, "HSE06-D3(BJ)": -1.1, "rev-vdW-DF2": -1.28, "RPBE": -1.23, "ωB97M-V on a cluster": -1.07}], "agreement": {"margin": 0.03, "all methods but CCSD(T) on a cluster and RPBE and ωB97M-V on a cluster": {"on_each_member's_sign": {"agree": 5, "disagree": 0}, "on_each_pair's_order": {"agree": 0, "disagree": 0, "too_close_to_tell": 10}}, "all methods": {"on_each_member's_sign": {"agree": 5, "disagree": 0}, "on_each_pair's_order": {"agree": 0, "disagree": 0, "too_close_to_tell": 10}}, "HSE06-D3(BJ) against r²SCAN+rVV10": {"on_each_member's_sign": {"agree": 5, "disagree": 0}, "on_each_pair's_order": {"agree": 0, "disagree": 0, "too_close_to_tell": 10}, "mean_difference": 0.082, "mean_absolute_difference_as_percent_of_the_mean_size": 7.0, "mean_absolute_difference_in_changes_between_members_as_percent_of_their_mean_size": null}, "rev-vdW-DF2 against r²SCAN+rVV10": {"on_each_member's_sign": {"agree": 5, "disagree": 0}, "on_each_pair's_order": {"agree": 0, "disagree": 0, "too_close_to_tell": 10}, "mean_difference": -0.112, "mean_absolute_difference_as_percent_of_the_mean_size": 9.5, "mean_absolute_difference_in_changes_between_members_as_percent_of_their_mean_size": null}, "ωB97M-V against r²SCAN+rVV10": {"on_each_member's_sign": {"agree": 2, "disagree": 0}, "on_each_pair's_order": {"agree": 0, "disagree": 0, "too_close_to_tell": 1}, "mean_difference": 0.18, "mean_absolute_difference_as_percent_of_the_mean_size": 15.4, "mean_absolute_difference_in_changes_between_members_as_percent_of_their_mean_size": null}, "RPBE against r²SCAN+rVV10": {"on_each_member's_sign": {"agree": 5, "disagree": 0}, "on_each_pair's_order": {"agree": 0, "disagree": 0, "too_close_to_tell": 10}, "mean_difference": -0.062, "mean_absolute_difference_as_percent_of_the_mean_size": 5.3, "mean_absolute_difference_in_changes_between_members_as_percent_of_their_mean_size": null}, "CCSD(T) on a cluster against r²SCAN+rVV10": {"on_each_member's_sign": {"agree": 4, "disagree": 0}, "on_each_pair's_order": {"agree": 0, "disagree": 0, "too_close_to_tell": 6}, "mean_difference": 0.09, "mean_absolute_difference_as_percent_of_the_mean_size": 7.7, "mean_absolute_difference_in_changes_between_members_as_percent_of_their_mean_size": null}, "ωB97M-V on a cluster against r²SCAN+rVV10": {"on_each_member's_sign": {"agree": 2, "disagree": 0}, "on_each_pair's_order": {"agree": 0, "disagree": 0, "too_close_to_tell": 1}, "mean_difference": 0.11, "mean_absolute_difference_as_percent_of_the_mean_size": 9.4, "mean_absolute_difference_in_changes_between_members_as_percent_of_their_mean_size": null}}}]}